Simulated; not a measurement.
{"formula": "S", "space_group": "R-3", "property": "sound speeds, the Debye temperature, and rough estimates of the thermal conductivity", "method": {"name": "Christoffel's equation for sound, starting from the crystal as relaxed in optB88-vdW", "program": "VASP 6.6.1", "run_in": "optB88-vdW", "by_quantity": ["Debye temperature, longitudinal speed of sound, transverse speed of sound: optB88-vdW, from the elastic constants"], "in_general": "The elastic constants, from strained cells in the ground state's own method, give the speeds and the Debye temperature. Cahill's model gives the conductivity of a glass, and Slack's formula a rough one for the crystal, with no scattering calculated and the anharmonicity guessed from Poisson's ratio. In our test on 51 measured crystals, with r²SCAN's elastic constants, Slack's was typically off by a factor of 2.6, either way. The ground state's own program gives the stresses. Our own scripts fit the elastic constants to them, and apply the published formulas.", "caveats": ["Its strongest bonds join up in one direction at most, so the forces between its chains, molecules, ions or lone atoms set most of its speeds. Vibrations, which are left out, would soften those forces. Cahill's model counts every atom, and so can be too high for a crystal of stiff molecules."]}, "notes": ["Its strongest bonds join up in one direction at most, so the forces between its chains, molecules, ions or lone atoms set most of its speeds. Vibrations, which are left out, would soften those forces. Cahill's model counts every atom, and so can be too high for a crystal of stiff molecules."], "values": {"longitudinal_sound_speed_of_a_polycrystal_in_km/s": 3.36, "shear_sound_speed_of_a_polycrystal_in_km/s": 1.97, "Debye_mean_of_the_sound_speeds_in_km/s": 2.12, "highest_sound_speed_in_any_direction_in_km/s": 4.0, "lowest_sound_speed_in_any_direction_in_km/s": 1.58, "acoustic_impedance_of_a_polycrystal_in_MRayl": 7.6, "Debye_temperature_from_the_elastic_constants_in_K": 221, "least_lattice_thermal_conductivity_at_300_K_by_Cahill's_model_in_W/(m_K)": 0.48, "lattice_thermal_conductivity_at_300_K_by_Slack's_formula_in_W/(m_K)": 1.6}, "structure": {"cell": {"a": 10.728, "c": 4.232}, "sites": [["S", "18f", 0.0419, 0.1936, 0.1075]], "relaxed_in": "optB88-vdW", "starting_structure": "a measured one from the Crystallography Open Database"}, "notes_on_the_results": {"notes": ["Sound, from the elastic constants by VASP's optB88-vdW: in a polycrystal 3.36 km/s lengthwise and 1.97 in shear, from a bulk modulus of 13.9 GPa, a shear modulus of 8.9 GPa and a density of 2.27 g/cm³. Its acoustic impedance is 7.6 MRayl.", "The three waves' speeds in km/s are 3.89, 2.45 and 1.73 along a; 2.72, 1.87 and 1.87 along c. Over all directions they range from 1.58 to 4.00.", "Debye temperature: 221 K, from a mean speed of 2.12 km/s, which is over the single crystal's directions and weights the slowest waves most.", "Cahill's model gives 0.48 W/(m K) at 300 K for the conductivity that its lattice would have as a glass, which is roughly the least that it could have.", "Slack's formula gives 1.6 W/(m K) at 300 K, for 6 atoms in the primitive cell and a Grüneisen parameter of 1.44, which is only guessed from Poisson's ratio, 0.24. No scattering of phonons was calculated."]}, "run_times": {"this_calculation": ["The learned potential PET-OMat, finite-difference Hessian to precondition DFT's relaxation, 5 runs (6 atoms): 11 to 13 s each on 4 vCPUs (Intel Xeon), summing to 60 s.", "VASP, optB88-vdW relaxation in a fixed cell for the elastic constants, 5 runs (6 atoms, 135 k-points): from 29 s (1 step) to 3.2 min (3 steps) on 16 vCPUs, summing to 11 min.", "Together these used 3.0 vCPU-hours."]}}